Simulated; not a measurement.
{"formula": "NpO2Br", "space_group": "P2_1/m", "property": "one free layer's structure and bands, and the energy to peel it off the crystal", "method": {"name": "r²SCAN+rVV10, with HSE06 for the gap that is marked so", "program": "dft", "known_error": "Layers with moments or a Hubbard U are all but untested against measurement, and in our tests of r²SCAN+rVV10 on others its exfoliation energies lay within the wide scatter of measurements for three crystals and 35% under the one measurement for a fourth, the gaps of 11 monolayers were on average a fifth narrower than tunnelling spectra give on a substrate (which itself narrows them), and the ionisation energies of three dichalcogenides were within 0.15 eV of the usual values on a substrate, so that with the narrow gaps their affinities came out 0.4 to 0.6 eV too large, while wide-gap BN's ionisation energy was 1.5 eV too small. Those tests were all without HSE06."}, "notes": ["The gap is called direct or indirect in the zone of the layer's magnetic cell.", "Here k is in the reciprocal vectors of the layer's cell.", "The f electrons may fill other orbitals in each run in HSE06 or with spin–orbit coupling, which isn't checked, so those gaps are less sure.", "The layer's other figures leave out spin–orbit coupling.", "The free layer keeps the order of spins that it has within the crystal, and no other was tried.", "The shortest contact between the crystal's layers is Br–Br.", "The layer was relaxed with about 14 Å of vacuum between its images, keeping its symmetry, and wasn't tested for distortions or unstable vibrations. Its cell is converged to about 0.3% by its stress, with any steps made between relaxations in fixed cells.", "The space group and the ground state are the bulk crystal's, as are the sizes of the errors in the later notes, though their warnings about the method hold for the layer too.", "The remaining notes are on the crystal's structure and ground state.", "A partly filled 5f shell has several states in r²SCAN, and a calculation can end in one that is up to 0.1 eV per atom above the lowest, with another gap and another ranking of the magnetic orders. An order of the 5f electrons can distort a crystal far more here than it really does: in our tests it strained a cubic one by 3.5%.", "The ground state's moments on neptunium are the spins alone, without the orbital moments that spin–orbit coupling brings. The real moments on neptunium, and their order, may be quite different, or they may vanish.", "r²SCAN puts the filled 5f levels of neptunium too high and the empty ones too low, so the real gap may be much wider than r²SCAN's, as it was by 1.5 to 2 eV in our tests of three dioxides.", "With spin–orbit coupling a gap in r²SCAN+rVV10 is usually too narrow, so it needn't be nearer the real one than the gap without.", "r²SCAN+rVV10 can choose the wrong magnetic order, or give one to a crystal that really has none."], "caution": "Some of these results are doubtful; see the notes after them.", "structure": {"free_layer": {"layer_group_in_its_standard_setting": "p2_1/m11", "cell": {"a": 5.68, "b": 5.68, "gamma": 91.96}, "columns": ["element", "x", "y", "height_Å", "moment_within_its_sphere_μB"], "atoms": [["Np", 0.3883, 0.3617, -1.579, -1.76], ["Np", 0.8883, 0.8617, -1.579, 1.76], ["Np", 0.1117, 0.1383, 1.579, -1.76], ["Np", 0.6117, 0.6383, 1.579, 1.76], ["O", 0.1357, 0.6143, -1.592, -0.01], ["O", 0.6357, 0.1143, -1.592, 0.01], ["O", 0.1426, 0.1074, -0.734, 0.0], ["O", 0.6427, 0.6073, -0.734, 0.0], ["O", 0.3574, 0.3926, 0.734, 0.0], ["O", 0.8573, 0.8926, 0.734, 0.0], ["O", 0.3643, 0.8857, 1.592, -0.01], ["O", 0.8643, 0.3857, 1.592, 0.01], ["Br", 0.1196, 0.1304, -3.743, 0.0], ["Br", 0.6196, 0.6304, -3.743, 0.0], ["Br", 0.3804, 0.3696, 3.743, 0.0], ["Br", 0.8804, 0.8696, 3.743, 0.0]], "relaxed_in": "r²SCAN+rVV10"}, "bulk_crystal": {"cell": {"a": 4.085, "b": 3.947, "c": 10.267, "beta": 101.03}, "sites": [["Np", "2e", 0.0485, 0.25, 0.1566], ["O", "2e", 0.0005, 0.25, 0.9271], ["O", "2e", 0.5545, 0.25, 0.1582], ["Br", "2e", 0.81, 0.25, 0.629]], "relaxed_in": "r²SCAN+rVV10", "starting_structure": "a guess, made by putting other elements into another crystal's structure, and relaxing or resizing it with learned potentials"}}, "values": {"exfoliation_energy_meV_per_Å2": 14.5, "exfoliation_energy_meV_per_atom": 29, "layer_band_gap_eV": 1.02, "layer_gap_is_direct": true, "layer_valence_top_at": "k = (0.5, −0.5)", "layer_conduction_bottom_at": "k = (0.5, −0.5)", "layer_band_gap_hse06_eV": 2.35, "layer_band_gap_with_spin_orbit_eV": 0.78, "layer_ionisation_energy_eV": 7.32, "layer_electron_affinity_eV": 6.3, "layer_magnetic_order": "antiferromagnetic", "layer_thickness_between_outermost_nuclei_Å": 7.49, "layer_strain_when_freed_percent": 0.0, "layer_spacing_in_the_crystal_Å": 10.08, "shortest_contact_between_layers_Å": 3.84}, "ground_state": {"method": "r²SCAN+rVV10", "program": "dft", "energy_above_hull_meV_per_atom": 60, "magnetic_order": "antiferromagnetic"}, "notes_on_the_results": {"notes": ["Where the edges lie is less sure than the gap, since other valleys may come close.", "In HSE06, by the DFT code, at the same positions and without spin–orbit coupling, the layer's gap is 2.35 eV. The crystal's gap in HSE06 is 2.37 eV.", "In the DFT code's r²SCAN+rVV10, the layer's gap is 0.78 eV with spin–orbit coupling and 1.02 eV without. The run with the coupling was started with the spins along the layer's normal.", "The cell given is the layer's magnetic one, with 2 times the area of its chemical cell.", "The layer keeps about the crystal's gap, which suggests that its f electrons fill the same orbitals. If they don't, the exfoliation energy may be far off.", "The remaining notes are on the crystal's structure and ground state.", "The crystal's relaxation began in space group Cmcm with 8 atoms in the primitive cell, and didn't keep that symmetry."]}, "run_times": {"this_property": ["r²SCAN+rVV10 single point, 5 runs (16 atoms, spin-polarised): from 50 s (48 k-points) to 3.1 min (16 k-points, cell with vacuum) on 16 vCPUs (Intel Xeon), summing to 8.4 min.", "r²SCAN+rVV10 relaxation in a fixed cell, 4 runs (16 atoms, 16 k-points, spin-polarised, cell with vacuum): from 3.0 min (5 steps) to 4.4 min (6 steps) on 16 vCPUs (Intel Xeon), summing to 15 min.", "r²SCAN+rVV10 single point with band energies, 5 runs (16 atoms, spin-polarised, cell with vacuum): from 89 s (16 k-points, bands at 14 k-points) to 3.4 min (16 k-points, bands at 62 k-points) on 16 vCPUs (Intel Xeon), summing to 12 min.", "HSE06 single point with band energies, 2 runs (16 atoms, 15 k-points, bands at 6 k-points, spin-polarised, cell with vacuum): 16 to 22 min each on 32 vCPUs (Intel Xeon).", "HSE06 single point with band energies, 2 runs (16 atoms, 24 k-points, bands at 6 k-points, spin-polarised): 13 to 18 min each on 16 vCPUs (Intel Xeon).", "PBEsol+U single point, 4 runs (16 atoms, spin-polarised): from 16 s (8 k-points) to 3.6 min (9 k-points, cell with vacuum) on 4 vCPUs (Intel Xeon), summing to 7.0 min.", "PBEsol+U search for the lowest filling of the orbitals, 2 runs (16 atoms, spin-polarised, light settings): 83 s (8 k-points) and 3.3 min (9 k-points, cell with vacuum) on 4 vCPUs (Intel Xeon).", "r²SCAN+rVV10+SOC single point with band energies, 2 runs (16 atoms, 15 k-points, cell with vacuum): 8.8 min (bands at 12 k-points) and 18 min (with a search for the band edges over many further k-points) on 16 vCPUs (Intel Xeon).", "Together these used 46 vCPU-hours."]}}